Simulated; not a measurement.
{"formula": "CoHfTe2", "space_group": "Cmce", "property": "Bader charges", "method": {"name": "r²SCAN+rVV10, with Bader's analysis of the density", "program": "our DFT code", "known_error": "In our tests on over 100 crystals, our DFT code's and VASP's mean charges of an element differed by 0.01 e in the median, and by about 0.3 e at most, in perchlorates, where our DFT code's match a calculation with all the electrons."}, "notes": ["Sites are numbered by element in the order of the structure's list, and are given only where an element's atoms differ by 0.05 e or more.", "A Bader charge is not an oxidation state: in a salt it's usually smaller, and in an alloy it also counts how the atoms share the space.", "Our own script averages the atoms' charges, and gives any maximum of the density on a bond between two like atoms of a non-metal or metalloid to those atoms.", "Electrons between the atoms, as in an electride, count as an atom's unless the density has a maximum there.", "The values leave out spin–orbit coupling.", "The remaining notes are on the crystal's structure and ground state.", "r²SCAN+rVV10 can give a metal moments that are too large, or that the real one lacks, and can choose the wrong order.", "r²SCAN puts the magnetic metals Cr, Fe and Co too low in energy beside many of their compounds, so this crystal's energy above the hull may be too high."], "caution": "The crystal's structure or ground state is in some doubt; see the notes after the results.", "structure": {"cell": {"a": 7.955, "b": 14.804, "c": 6.539}, "sites": [["Co", "8f", 0, 0.0586, 0.1541], ["Hf", "8d", 0.2896, 0, 0], ["Te", "8e", 0.25, 0.1608, 0.25], ["Te", "8f", 0, 0.1091, 0.7695]], "relaxed_in": "r²SCAN+rVV10", "starting_structure": "a calculated one from the Alexandria database"}, "values": {"mean_charges_e": {"Co": -0.32, "Hf": 1.57, "Te": -0.62}, "charges_of_unlike_sites_e": {"Te1": -0.58, "Te2": -0.66}, "mean_basin_volumes_Å3": {"Co": 13.4, "Hf": 14.2, "Te": 34.3}}, "ground_state": {"method": "r²SCAN+rVV10", "program": "our DFT code", "energy_above_hull_meV_per_atom": 146, "magnetic_order": "antiferromagnetic", "kind_of_order_is_decided_in_this_method": false}, "notes_on_the_results": {"notes": ["The remaining notes are on the crystal's structure and ground state.", "The magnetic order is undecided, since the lowest states are too close to rank with confidence."]}, "run_times": {"this_property": ["Our DFT code, r²SCAN+rVV10 single point with Bader charges (32 atoms, 120 k-points, spin-polarised): 6.8 min on 16 vCPUs (Intel Xeon)."]}}